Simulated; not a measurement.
{"formula": "V5Al2C3", "space_group": "R-3m", "property": "relaxed structure and formation energy", "method": {"name": "r²SCAN", "program": "dft", "known_error": "On alloys and other crystals with few anions or none in our tests, it missed measured formation enthalpies by 0.05 eV per atom and volumes by 1.5% on average. Its competing phases and elements may have used any of our builds. Put on one zero, their energies agreed within 0.13 meV per atom in nine of ten, but about one magnetic run in fifty ended in another state."}, "notes": ["A learned potential took the relaxation's first steps, and DFT finished it. No distortion of lower symmetry was looked for, except any that an order of spins or orbitals brings, so the crystal may be unstable against one.", "The hull is built from a list of measured and predicted phases of these elements, in the same method. Most of those were relaxed by a learned potential and then loosely by DFT, which in a few left the potential's cell as it was.", "In our tests the cohesive energies of 22 transition metals missed by 0.4 eV per atom on average, and a compound carries its elements' errors in proportion.", "The states at the Fermi level are averaged over about 0.1 eV.", "A label such as V1 counts that element's sites, in the structure's order.", "The formation energy is relative to bcc V, fcc Al and graphite.", "Our list of phases has no other structure of this formula, so none was compared."], "values": {"formation_energy_eV_per_atom": -0.603, "energy_above_hull_meV_per_atom": 3, "cohesive_energy_eV_per_atom": 5.94, "band_gap_eV": 0.0, "states_at_fermi_level_per_eV_per_atom": 0.5, "unenhanced_sommerfeld_coefficient_mJ_per_K2_per_mol_of_atoms": 1.18, "density_g_per_cm3": 5.08, "volume_Å3_per_atom": 11.26, "magnetic_order": "none", "dimensions_of_bonding": 3, "is_polar": false, "nearest_neighbours_Å": {"V–C": 1.99, "V–Al": 2.73}, "neighbours": {"V1": "6 C at 2.08 Å and 12 V (6 at 2.85 and 6 at 2.90 Å) [VC₆ octahedron]", "V2": "3 C at 2.01 Å, 3 Al at 2.73 Å and 9 V (3 at 2.79 and 6 at 2.90 Å)", "V3": "3 C at 1.99 Å, 3 Al at 2.73 Å and 9 V (3 at 2.85 and 6 at 2.90 Å)", "Al": "6 V at 2.73 Å and 6 Al at 2.90 Å [anticuboctahedron]", "C1": "6 V at 2.01 Å [CV₆ octahedron]", "C2": "6 V (3 at 1.99 and 3 at 2.08 Å) [CV₆ octahedron]"}, "lowest_mixture_of_other_formulas": [{"formula": "V12Al3C8", "space_group": "P6_3/mcm", "share_of_atoms": 0.657, "formation_energy_eV_per_atom": -0.636, "structure_is_from": "the Materials Project"}, {"formula": "V2AlC", "space_group": "P6_3/mmc", "share_of_atoms": 0.286, "formation_energy_eV_per_atom": -0.59, "structure_is_from": "the Materials Project"}, {"formula": "VAl3", "space_group": "I4/mmm", "share_of_atoms": 0.057, "formation_energy_eV_per_atom": -0.336, "structure_is_from": "the Materials Project"}], "energy_above_that_mixture_meV_per_atom": 3}, "structure": {"cell": {"a": 2.899, "c": 46.419}, "sites": [["V", "3a", 0, 0, 0], ["V", "6c", 0, 0, 0.1907], ["V", "6c", 0, 0, 0.2836], ["Al", "6c", 0, 0, 0.0962], ["C", "3b", 0, 0, 0.5], ["C", "6c", 0, 0, 0.3599]], "relaxed_in": "r²SCAN", "before_relaxation": {"source": "a calculated one, made by putting other elements into a structure from the Materials Project or the Crystallography Open Database and relaxing it with the learned potential PET-OMat", "space_group": "R-3m", "cell": {"a": 2.927, "c": 46.324}, "sites": [["V", "3a", 0, 0, 0], ["V", "6c", 0, 0, 0.1907], ["V", "6c", 0, 0, 0.2839], ["Al", "6c", 0, 0, 0.0961], ["C", "3b", 0, 0, 0.5], ["C", "6c", 0, 0, 0.36]]}}, "notes_on_the_results": {"notes": ["Through its 6 C, V1 shares edges with 12 V, and corners with 6 V (V–C–V 176°). Through their 3 C, V2 and V3 each share edges with 3 V, and corners with 9 V (V–C–V 92 to 180°). That count leaves out Al.", "No lower state came from starting with parallel or opposed spins."]}, "run_times": {"relaxation_and_ground_state": ["The learned potential PET-OMat, first guess at the structure, which DFT may not use (10 atoms): 11 s on 4 vCPUs (AMD EPYC).", "r²SCAN single point, 16 runs (10 atoms): from 7 s (361 k-points, light settings) to 19 s (361 k-points, spin-polarised, light settings) on 4 vCPUs (AMD EPYC), summing to 3.4 min.", "r²SCAN single point, 3 runs (20 atoms, spin-polarised, light settings): from 11 s to 16 s (both of those: 200 k-points) on 16 vCPUs (AMD EPYC), summing to 40 s.", "r²SCAN relaxation, 2 runs (10 atoms): 7 s (968 k-points, 4 steps) and 9 s (338 k-points, 6 steps) on 16 vCPUs (AMD EPYC).", "r²SCAN single point with band energies (10 atoms, 392 k-points, bands at 228 k-points): 8 s on 16 vCPUs (AMD EPYC).", "Together these used 31 vCPU-minutes."]}}